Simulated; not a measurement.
{"formula": "ScNi3", "space_group": "P6_3/mmc", "property": "plasma frequency and Fermi velocity", "method": {"name": "r²SCAN", "program": "The DFT code and BoltzTraP2 26.3.1", "known_error": "In our tests on 28 metals, its plasma frequencies missed the measured ones by 13% in the median and were mostly too high, most of all in the magnets Fe and FeSn, at 1.7 and 2.6 times the measured."}, "notes": ["BoltzTraP2 interpolated the bands from 432 irreducible k-points. The sums over the Fermi surface are at 300 K, without spin–orbit coupling. The plasma frequency is Drude's, unscreened. All electrons are taken to have one mean free path λ, which isn't calculated. Correlations that make electrons heavier are left out.", "These are the figures of the magnetic order that is given, and can change much with that order."], "caution": "The crystal's structure or ground state is in some doubt; see the notes after the results.", "values": {"plasma_frequency_eV": 3.64, "rms_fermi_velocity_1e5_m_per_s": 2.9, "resistivity_times_mean_free_path_1e-16_ohm_m2": 13.2, "lowest_plasma_frequency_eV": 2.93, "highest_plasma_frequency_eV": 4.76, "resistivity_times_mean_free_path_along_best_axis_1e-16_ohm_m2": 6.9, "resistivity_times_mean_free_path_along_worst_axis_1e-16_ohm_m2": 24.0, "spin_polarisation_of_current_percent": 1}, "structure": {"cell": {"a": 5.272, "c": 4.173}, "sites": [["Sc", "2c", "1/3", "2/3", 0.25], ["Ni", "6h", 0.8449, 0.6898, 0.25]], "relaxed_in": "r²SCAN", "starting_structure": "a calculated one from the Materials Project"}, "ground_state": {"method": "r²SCAN", "program": "dft", "energy_above_hull_meV_per_atom": 51, "magnetic_order": "ferromagnetic", "kind_of_order_is_decided_in_this_method": false}, "notes_on_the_results": {"notes": ["The plasma frequency is 2.93 eV in the ab plane and 4.76 along c, with a root mean square of 3.64.", "The resistivity times λ is 24.0 × 10⁻¹⁶ Ω m² in the ab plane and 6.90 along c, with a harmonic mean of 13.2.", "The mean plasma frequency is 2.59 eV for the majority spin and 2.57 eV for the minority spin, which add in squares. In these sums the two spins have 0.10 and 0.66 states per eV and atom, with root-mean-square velocities of 5.69 and 2.19 × 10⁵ m/s. With one relaxation time, the current's spin polarisation is 1%, in favour of the majority spin.", "The remaining notes are on the crystal's structure and ground state.", "The crystal lies 51 meV per atom above another structure of this formula, one built by analogy with a form of YNi₃, in space group R-3m.", "The magnetic order is undecided, since the lowest states are too close to rank with confidence. DFT often gives a metal weak moments that the real one lacks, so this one's may not be real."]}, "run_times": {"this_property": ["r²SCAN single point with band energies, 5 runs (8 atoms, 1,200 k-points, spin-polarised): from 14 s (bands at 72 k-points) to 41 s (bands at 320 k-points) on 16 vCPUs (Intel Xeon), summing to 2.0 min.", "BoltzTraP2, band interpolation and Boltzmann transport, 3 runs (8 atoms, 16 bands): from 11 s (189 irreducible k-points) to 12 s (432 irreducible k-points) on 4 vCPUs (AMD EPYC), summing to 35 s.", "Together these used 34 vCPU-minutes."]}}